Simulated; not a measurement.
{"formula": "CuP4S3I", "space_group": "Cmce", "property": "band gap", "method": {"name": "HSE06, without phonons or spin–orbit coupling, but for the values that name the coupling", "program": "dft", "known_error": "In our tests on 80 compounds of Cu or Ag, HSE06 missed the measured gap by 0.35 eV on average, and was usually too narrow."}, "notes": ["The change that spin–orbit coupling makes to the gap is from HSE06 made self-consistent with it.", "Coordinates of k are in the reciprocal axes of the conventional cell.", "The remaining notes are on the crystal's structure and ground state.", "r²SCAN binds monovalent Cu in halides too weakly against divalent Cu and the metal, by 0.3 to 0.5 eV for each Cu atom in our tests against measurement. So it makes the real CuCl, CuBr and CuI unstable, and halides with less Cu too stable."], "values": {"band_gap_eV": 2.46, "gap_type": "indirect, but nearly direct", "valence_top_at": "Γ", "conduction_bottom_at": "zone-boundary point k = (0, 1, 0)", "least_direct_gap_eV": 2.48, "least_direct_gap_at": "Γ", "band_gap_with_spin_orbit_eV": 2.37, "least_direct_gap_with_spin_orbit_eV": 2.39}, "structure": {"cell": {"a": 7.797, "b": 21.595, "c": 10.322}, "sites": [["Cu", "8d", 0.1979, 0, 0], ["P", "8f", 0, 0.1228, 0.2811], ["P", "8f", 0, 0.2211, 0.5296], ["P", "16g", 0.1431, 0.0835, 0.4544], ["S", "8f", 0, 0.2179, 0.3241], ["S", "16g", 0.2072, 0.1605, 0.5673], ["I", "8f", 0, 0.0347, 0.8092]], "relaxed_in": "r²SCAN+rVV10", "starting_structure": "a calculated one from the Materials Project"}, "ground_state": {"method": "r²SCAN+rVV10", "program": "dft", "energy_above_hull_meV_per_atom": 12, "band_gap_eV": 1.7, "band_gap_with_spin_orbit_eV": 1.65, "magnetic_order": "none"}, "notes_on_the_results": {"notes": ["At their nearest, the two edges' k-points lie 0.29 Å⁻¹ apart."]}, "run_times": {"this_property": ["HSE06 single point with band energies, 2 runs (36 atoms): 29 s (6 k-points, bands at 2 k-points) and 44 s (15 k-points, bands at 5 k-points) on 32 vCPUs (AMD EPYC).", "HSE06+SOC single point with band energies (36 atoms, 6 k-points, bands at 2 k-points): 2.6 min on 32 vCPUs (AMD EPYC).", "Together these used 2.0 vCPU-hours."]}}